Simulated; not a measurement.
{"material": "Si₀.₀₉₃₇₅Ge₀.₉₀₆₂₅/AlAs on Ge(110)", "family": "junctions between semiconductors of different families", "design": {"substrate": "Ge", "face": "110", "first": "Si0.09375Ge0.90625", "second": "AlAs"}, "junction": "Si₀.₀₉₃₇₅Ge₀.₉₀₆₂₅/AlAs on Ge(110)", "substrate": "Ge", "face": "110", "method": "VASP. Each layer is strained to the substrate's lattice and relaxed in r²SCAN+rVV10. Its band edges are HSE06's, plus the shift that spin–orbit coupling gives the valence edge in r²SCAN. A superlattice of the two, relaxed in r²SCAN, lines them up. An alloy's conduction edge is the centre of its lowest unfolded valley. Its valence edge comes from the centre of its cell's three top levels, split again by the standard three-band formula, with its parents' calculated splitting under this strain and the cell's own strength of spin–orbit coupling.", "check_against_measurements": {"summary": "Against 14 measured junctions between families, the barrier for holes missed by 0.38 eV on average and by up to 0.75. Ten have germanium or its tin alloy as one side, six of them from one laboratory, and all ten steps came out too large in size. Only two join a III–V to a II–VI, and both came out about 0.2 eV too small. The other two, with silicon and copper chloride, came out 0.6 eV too small, and silicon-rich layers were left out of these rules after that was seen. Ten were measured on (001), where the offset depends on the interface's make-up, and all were calculated on (110). Barriers for electrons missed by 0.34 on average, their changes were no better than predicting none, and the gaps weren't scored.", "properties": {"barrier for holes": {"bar": "missed, with values 0.38 eV off on average against a bar of 0.34, though its error in a change is 0.17 where predicting no change has 0.49", "least_change_taken_as_resolved": "0.65 eV"}}, "failed": {"barrier for electrons": "an error in a change of 0.34 eV, against a bar of 0.17 and 0.33 for predicting no change"}}, "limits": "The atoms are at rest and the interfaces abrupt. Each layer is taken as coherent and uniform, whether or not it could be grown so. This method's gaps are mostly too small, by up to about 0.3 eV in cubic III–V compounds, 0.5 in cubic II–VI ones and 0.9 in ZnO, so it can close a narrow gap that is really open. Real interfaces between families mix and dope each other, which is left out. Against the centre of the top levels in cells of 256 atoms, in r²SCAN without spin–orbit coupling, an alloy's valence edge was mostly within 0.04 eV, but up to 0.12 too low in alloys of very unlike anions, whose highest, partly localised level lay up to 0.18 above it. The small cell also mixes the valleys, so the conduction edge can lie 0.3 eV above the cell's lowest level, and is then uncertain by about 0.1.", "definition": "A barrier is the step in energy that a carrier meets in passing from the first layer into the second, as the mean of the superlattice's two interfaces. For electrons it is the second layer's conduction edge less the first's, and for holes the first layer's valence edge less the second's.", "barriers_eV": {"HSE06": {"electrons": 0.003, "holes": 1.233}, "HSE06 with spin–orbit coupling": {"electrons": 0.003, "holes": 1.215}}, "alignment_as_calculated": "of type I, with both carriers in the first layer, though its smaller barrier is near enough to zero for the method's error to change the type", "first_layer": {"material": "Si0.09375Ge0.90625", "cell": "one special quasirandom structure of 32 atoms", "unstrained_a_by_Vegards_law_A": 5.63, "mean_strain_in_plane_percent": 0.36, "strain_along_growth_axis_percent": -0.21, "mean_tensile_stress_in_plane_GPa": 0.7, "mean_bond_lengths_A": {"Ge–Ge": 2.449, "Si–Ge": 2.413, "Si–Si": 2.373}, "band_gap_eV": {"HSE06": 0.825, "HSE06 with spin–orbit coupling": 0.749}, "HSE06_valleys_above_conduction_edge_eV": {"L": [0.02, 0.0, 0.06, 0.07], "Δ": [0.18, 0.18, 0.19], "Γ": [0.26], "X": [0.32, 0.34, 0.31]}, "splitting_of_top_two_valence_bands_from_its_parents_under_this_strain_eV": 0.029, "small_cells_own_highest_level_above_the_valence_edge_eV": 0.006, "structure_before_relaxing": {"cell_A": [[7.99, 0.0, 0.0], [0.0, 11.3, 0.0], [0.0, 0.0, 7.945]], "symbols": ["Si", "Si", "Ge", "Ge", "Ge", "Ge", "Si", "Ge", "Ge", "Ge", "Ge", "Ge", "Ge", "Ge", "Ge", "Ge", "Ge", "Ge", "Ge", "Ge", "Ge", "Ge", "Ge", "Ge", "Ge", "Ge", "Ge", "Ge", "Ge", "Ge", "Ge", "Ge"], "positions_A": [[0.0, 0.0, 0.993], [0.0, 1.412, 2.979], [1.998, 2.825, 2.979], [1.998, 4.238, 0.993], [0.0, 0.0, 4.966], [0.0, 1.412, 6.952], [1.998, 2.825, 6.952], [1.998, 4.238, 4.966], [0.0, 5.65, 0.993], [0.0, 7.062, 2.979], [1.998, 8.475, 2.979], [1.998, 9.888, 0.993], [0.0, 5.65, 4.966], [0.0, 7.062, 6.952], [1.998, 8.475, 6.952], [1.998, 9.888, 4.966], [3.995, 0.0, 0.993], [3.995, 1.412, 2.979], [5.993, 2.825, 2.979], [5.993, 4.238, 0.993], [3.995, 0.0, 4.966], [3.995, 1.412, 6.952], [5.993, 2.825, 6.952], [5.993, 4.238, 4.966], [3.995, 5.65, 0.993], [3.995, 7.062, 2.979], [5.993, 8.475, 2.979], [5.993, 9.888, 0.993], [3.995, 5.65, 4.966], [3.995, 7.062, 6.952], [5.993, 8.475, 6.952], [5.993, 9.888, 4.966]]}, "structure_after_relaxing": {"cell_A": [[7.99, 0.0, 0.0], [0.0, 11.3, 0.0], [0.0, 0.0, 7.946]], "symbols": ["Si", "Si", "Ge", "Ge", "Ge", "Ge", "Si", "Ge", "Ge", "Ge", "Ge", "Ge", "Ge", "Ge", "Ge", "Ge", "Ge", "Ge", "Ge", "Ge", "Ge", "Ge", "Ge", "Ge", "Ge", "Ge", "Ge", "Ge", "Ge", "Ge", "Ge", "Ge"], "positions_A": [[0.004, 0.025, 1.015], [0.001, 1.393, 2.954], [1.967, 2.795, 2.975], [1.994, 4.211, 0.97], [0.004, 0.026, 4.944], [0.027, 1.415, 6.98], [1.993, 2.818, 6.956], [1.989, 4.205, 4.988], [0.005, 5.642, 0.989], [0.005, 7.058, 2.98], [1.993, 8.479, 2.976], [1.966, 9.918, 0.998], [0.005, 5.641, 4.97], [-0.0, 7.065, 6.952], [1.988, 8.486, 6.957], [1.992, 9.895, 4.962], [3.99, 0.004, 0.99], [3.995, 1.415, 2.979], [6.024, 2.794, 2.975], [5.997, 4.234, 0.996], [3.99, 0.004, 4.97], [3.968, 1.437, 6.953], [5.997, 2.817, 6.956], [6.002, 4.227, 4.962], [3.991, 5.636, 0.993], [3.991, 7.064, 2.975], [5.997, 8.479, 2.976], [6.023, 9.924, 0.994], [3.991, 5.635, 4.966], [3.995, 7.071, 6.957], [6.002, 8.486, 6.957], [5.997, 9.902, 4.967]]}}, "second_layer": {"material": "AlAs", "cell": "four atoms", "unstrained_a_by_Vegards_law_A": 5.665, "mean_strain_in_plane_percent": -0.26, "strain_along_growth_axis_percent": 0.2, "mean_tensile_stress_in_plane_GPa": -0.5, "mean_bond_lengths_A": {"Al–As": 2.45}, "band_gap_eV": {"HSE06": 2.061, "HSE06 with spin–orbit coupling": 1.967}, "HSE06_valleys_above_conduction_edge_eV": {"X": [0.01, 0.01, 0.0], "Δ": [0.16, 0.16, 0.15], "L": [0.87, 0.87, 0.82, 0.82], "Γ": [0.86]}, "r2SCAN_splitting_of_top_two_valence_bands_eV": 0.021, "structure_before_relaxing": {"cell_A": [[3.995, 0.0, 0.0], [0.0, 5.65, 0.0], [0.0, 0.0, 4.012]], "symbols": ["Al", "As", "Al", "As"], "positions_A": [[0.0, 0.0, 1.003], [0.0, 1.412, 3.009], [1.998, 2.825, 3.009], [1.998, 4.238, 1.003]]}, "structure_after_relaxing": {"cell_A": [[3.995, 0.0, 0.0], [0.0, 5.65, 0.0], [0.0, 0.0, 4.014]], "symbols": ["Al", "As", "Al", "As"], "positions_A": [[0.0, 0.002, 1.003], [-0.0, 1.411, 3.01], [1.998, 2.827, 3.01], [1.998, 4.236, 1.003]]}}, "superlattice_before_relaxing": {"cell_A": [[7.99, 0.0, 0.0], [0.0, 11.3, 0.0], [0.0, 0.0, 31.947]], "symbols": ["Si", "Si", "Ge", "Ge", "Ge", "Ge", "Si", "Ge", "Ge", "Ge", "Ge", "Ge", "Ge", "Ge", "Ge", "Ge", "Ge", "Ge", "Ge", "Ge", "Ge", "Ge", "Ge", "Ge", "Ge", "Ge", "Ge", "Ge", "Ge", "Ge", "Ge", "Ge", "Si", "Si", "Ge", "Ge", "Ge", "Ge", "Si", "Ge", "Ge", "Ge", "Ge", "Ge", "Ge", "Ge", "Ge", "Ge", "Ge", "Ge", "Ge", "Ge", "Ge", "Ge", "Ge", "Ge", "Ge", "Ge", "Ge", "Ge", "Ge", "Ge", "Ge", "Ge", "Al", "As", "Al", "As", "Al", "As", "Al", "As", "Al", "As", "Al", "As", "Al", "As", "Al", "As", "Al", "As", "Al", "As", "Al", "As", "Al", "As", "Al", "As", "Al", "As", "Al", "As", "Al", "As", "Al", "As", "Al", "As", "Al", "As", "Al", "As", "Al", "As", "Al", "As", "Al", "As", "Al", "As", "Al", "As", "Al", "As", "Al", "As", "Al", "As", "Al", "As", "Al", "As", "Al", "As", "Al", "As"], "positions_A": [[0.004, 0.025, 1.015], [0.001, 1.393, 2.954], [1.967, 2.795, 2.975], [1.994, 4.211, 0.97], [0.004, 0.026, 4.944], [0.027, 1.415, 6.98], [1.993, 2.818, 6.956], [1.989, 4.205, 4.988], [0.005, 5.642, 0.989], [0.005, 7.058, 2.98], [1.993, 8.479, 2.976], [1.966, 9.918, 0.998], [0.005, 5.641, 4.97], [7.99, 7.065, 6.952], [1.988, 8.486, 6.957], [1.992, 9.895, 4.962], [3.99, 0.004, 0.99], [3.995, 1.415, 2.979], [6.024, 2.794, 2.975], [5.997, 4.234, 0.996], [3.99, 0.004, 4.97], [3.968, 1.437, 6.953], [5.997, 2.817, 6.956], [6.002, 4.227, 4.962], [3.991, 5.636, 0.993], [3.991, 7.064, 2.975], [5.997, 8.479, 2.976], [6.023, 9.924, 0.994], [3.991, 5.635, 4.966], [3.995, 7.071, 6.957], [6.002, 8.486, 6.957], [5.997, 9.902, 4.967], [0.004, 0.025, 8.961], [0.001, 1.393, 10.9], [1.967, 2.795, 10.92], [1.994, 4.211, 8.916], [0.004, 0.026, 12.889], [0.027, 1.415, 14.925], [1.993, 2.818, 14.902], [1.989, 4.205, 12.934], [0.005, 5.642, 8.934], [0.005, 7.058, 10.925], [1.993, 8.479, 10.921], [1.966, 9.918, 8.944], [0.005, 5.641, 12.916], [7.99, 7.065, 14.898], [1.988, 8.486, 14.903], [1.992, 9.895, 12.908], [3.99, 0.004, 8.935], [3.995, 1.415, 10.925], [6.024, 2.794, 10.92], [5.997, 4.234, 8.942], [3.99, 0.004, 12.915], [3.968, 1.437, 14.899], [5.997, 2.817, 14.902], [6.002, 4.227, 12.907], [3.991, 5.636, 8.939], [3.991, 7.064, 10.921], [5.997, 8.479, 10.921], [6.023, 9.924, 8.939], [3.991, 5.635, 12.911], [3.995, 7.071, 14.902], [6.002, 8.486, 14.903], [5.997, 9.902, 12.912], [7.99, 0.002, 16.895], [7.99, 1.411, 18.902], [1.998, 2.827, 18.902], [1.998, 4.236, 16.895], [7.99, 0.002, 20.909], [7.99, 1.411, 22.916], [1.998, 2.827, 22.916], [1.998, 4.236, 20.909], [7.99, 0.002, 24.922], [7.99, 1.411, 26.929], [1.998, 2.827, 26.929], [1.998, 4.236, 24.922], [7.99, 0.002, 28.936], [7.99, 1.411, 30.943], [1.998, 2.827, 30.943], [1.998, 4.236, 28.936], [7.99, 5.652, 16.895], [7.99, 7.061, 18.902], [1.998, 8.477, 18.902], [1.998, 9.886, 16.895], [7.99, 5.652, 20.909], [7.99, 7.061, 22.916], [1.998, 8.477, 22.916], [1.998, 9.886, 20.909], [7.99, 5.652, 24.922], [7.99, 7.061, 26.929], [1.998, 8.477, 26.929], [1.998, 9.886, 24.922], [7.99, 5.652, 28.936], [7.99, 7.061, 30.943], [1.998, 8.477, 30.943], [1.998, 9.886, 28.936], [3.995, 0.002, 16.895], [3.995, 1.411, 18.902], [5.993, 2.827, 18.902], [5.993, 4.236, 16.895], [3.995, 0.002, 20.909], [3.995, 1.411, 22.916], [5.993, 2.827, 22.916], [5.993, 4.236, 20.909], [3.995, 0.002, 24.922], [3.995, 1.411, 26.929], [5.993, 2.827, 26.929], [5.993, 4.236, 24.922], [3.995, 0.002, 28.936], [3.995, 1.411, 30.943], [5.993, 2.827, 30.943], [5.993, 4.236, 28.936], [3.995, 5.652, 16.895], [3.995, 7.061, 18.902], [5.993, 8.477, 18.902], [5.993, 9.886, 16.895], [3.995, 5.652, 20.909], [3.995, 7.061, 22.916], [5.993, 8.477, 22.916], [5.993, 9.886, 20.909], [3.995, 5.652, 24.922], [3.995, 7.061, 26.929], [5.993, 8.477, 26.929], [5.993, 9.886, 24.922], [3.995, 5.652, 28.936], [3.995, 7.061, 30.943], [5.993, 8.477, 30.943], [5.993, 9.886, 28.936]]}, "superlattice_after_relaxing": {"cell_A": [[7.99, 0.0, 0.0], [0.0, 11.3, 0.0], [0.0, 0.0, 31.947]], "symbols": ["Si", "Si", "Ge", "Ge", "Ge", "Ge", "Si", "Ge", "Ge", "Ge", "Ge", "Ge", "Ge", "Ge", "Ge", "Ge", "Ge", "Ge", "Ge", "Ge", "Ge", "Ge", "Ge", "Ge", "Ge", "Ge", "Ge", "Ge", "Ge", "Ge", "Ge", "Ge", "Si", "Si", "Ge", "Ge", "Ge", "Ge", "Si", "Ge", "Ge", "Ge", "Ge", "Ge", "Ge", "Ge", "Ge", "Ge", "Ge", "Ge", "Ge", "Ge", "Ge", "Ge", "Ge", "Ge", "Ge", "Ge", "Ge", "Ge", "Ge", "Ge", "Ge", "Ge", "Al", "As", "Al", "As", "Al", "As", "Al", "As", "Al", "As", "Al", "As", "Al", "As", "Al", "As", "Al", "As", "Al", "As", "Al", "As", "Al", "As", "Al", "As", "Al", "As", "Al", "As", "Al", "As", "Al", "As", "Al", "As", "Al", "As", "Al", "As", "Al", "As", "Al", "As", "Al", "As", "Al", "As", "Al", "As", "Al", "As", "Al", "As", "Al", "As", "Al", "As", "Al", "As", "Al", "As", "Al", "As"], "positions_A": [[-0.0, 0.056, 1.052], [0.001, 1.487, 2.943], [1.964, 2.89, 2.986], [1.993, 4.258, 0.959], [0.005, 0.112, 4.93], [0.029, 1.497, 6.97], [1.992, 2.901, 6.968], [1.989, 4.284, 5.003], [-0.0, 5.671, 1.028], [0.002, 7.159, 2.971], [1.993, 8.579, 2.973], [1.953, 9.951, 0.95], [0.006, 5.723, 4.957], [7.99, 7.147, 6.943], [1.989, 8.57, 6.962], [1.992, 9.98, 4.966], [3.996, 0.014, 1.027], [3.995, 1.512, 2.961], [6.027, 2.89, 2.974], [5.997, 4.258, 0.949], [3.99, 0.091, 4.955], [3.966, 1.521, 6.945], [5.998, 2.899, 6.962], [6.001, 4.308, 4.967], [3.996, 5.663, 1.04], [3.993, 7.165, 2.969], [5.997, 8.579, 2.984], [6.037, 9.948, 0.956], [3.99, 5.717, 4.953], [3.995, 7.154, 6.946], [6.001, 8.571, 6.964], [5.998, 9.989, 4.975], [0.004, 0.11, 8.948], [0.002, 1.475, 10.88], [1.965, 2.876, 10.933], [1.994, 4.291, 8.926], [0.005, 0.125, 12.868], [0.038, 1.464, 14.922], [1.997, 2.858, 14.872], [1.99, 4.298, 12.945], [0.006, 5.724, 8.929], [0.005, 7.141, 10.921], [1.994, 8.564, 10.933], [1.965, 10.002, 8.951], [0.007, 5.738, 12.917], [7.99, 7.088, 14.947], [1.995, 8.497, 14.858], [1.992, 9.993, 12.919], [3.99, 0.087, 8.929], [3.995, 1.497, 10.92], [6.026, 2.876, 10.932], [5.997, 4.316, 8.95], [3.99, 0.102, 12.919], [3.957, 1.467, 14.947], [5.993, 2.84, 14.863], [6.001, 4.325, 12.917], [3.99, 5.719, 8.93], [3.991, 7.149, 10.911], [5.998, 8.564, 10.933], [6.025, 10.009, 8.947], [3.989, 5.727, 12.899], [3.996, 7.086, 14.931], [5.995, 8.499, 14.856], [5.999, 10.001, 12.923], [7.996, -0.033, 16.885], [7.989, 1.326, 18.928], [1.998, 2.732, 18.902], [1.998, 4.158, 16.887], [7.99, -0.079, 20.927], [7.99, 1.333, 22.929], [1.997, 2.748, 22.907], [1.997, 4.158, 20.899], [7.99, -0.074, 24.934], [7.99, 1.334, 26.946], [1.998, 2.749, 26.911], [1.997, 4.158, 24.909], [7.99, -0.093, 28.945], [7.99, 1.334, 30.963], [1.996, 2.779, 30.942], [1.997, 4.153, 28.91], [7.991, 5.603, 16.903], [7.992, 6.975, 18.932], [1.997, 8.386, 18.915], [1.998, 9.832, 16.93], [7.99, 5.572, 20.929], [7.991, 6.985, 22.926], [1.997, 8.399, 22.914], [1.997, 9.808, 20.911], [7.99, 5.573, 24.924], [7.99, 6.983, 26.926], [1.998, 8.395, 26.909], [1.997, 9.811, 24.913], [7.99, 5.562, 28.924], [7.99, 7.01, 30.907], [1.989, 8.449, 30.944], [1.999, 9.803, 28.902], [3.989, -0.031, 16.901], [3.996, 1.328, 18.938], [5.993, 2.736, 18.916], [5.992, 4.182, 16.931], [3.995, -0.08, 20.93], [3.995, 1.335, 22.926], [5.993, 2.748, 22.914], [5.993, 4.159, 20.912], [3.995, -0.076, 24.925], [3.995, 1.336, 26.926], [5.992, 2.748, 26.911], [5.993, 4.159, 24.912], [3.995, -0.088, 28.92], [3.995, 1.357, 30.906], [5.995, 2.78, 30.936], [5.993, 4.154, 28.907], [3.994, 5.606, 16.896], [3.994, 6.975, 18.93], [5.993, 8.388, 18.905], [5.992, 9.844, 16.921], [3.995, 5.572, 20.928], [3.995, 6.984, 22.927], [5.993, 8.398, 22.912], [5.993, 9.806, 20.906], [3.995, 5.572, 24.927], [3.995, 6.981, 26.933], [5.992, 8.396, 26.909], [5.993, 9.81, 24.912], [3.995, 5.568, 28.939], [3.995, 7.023, 30.928], [6.001, 8.448, 30.946], [5.991, 9.802, 28.903]]}, "run_times": ["r²SCAN+rVV10 relaxation of a strained layer in VASP, 2 runs (4 to 32 atoms): 62 to 2,085 s each on 16 vCPUs (AMD EPYC, Intel Xeon).", "r²SCAN and HSE06 levels of a strained layer in VASP, 2 runs (4 to 32 atoms): 31 to 5,006 s each on 16 vCPUs (AMD EPYC, Intel Xeon).", "r²SCAN levels of a strained layer, without and with spin–orbit coupling, in VASP, 2 runs (4 to 32 atoms): 34 to 1,039 s each on 16 vCPUs (AMD EPYC, Intel Xeon).", "r²SCAN relaxation of the superlattice in VASP (128 atoms): 2,929 s on 60 vCPUs (AMD EPYC)."]}